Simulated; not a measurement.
{"formula": "CrMnFe14", "space_group": "Cmmm", "property": "relaxed structure and formation energy", "method": {"name": "r²SCAN", "program": "dft", "known_error": "On magnetic metals in our tests, it missed measured formation enthalpies by 0.08 eV per atom and volumes by 2% on average. Its competing phases and elements may have used any of our builds. Put on one zero, their energies agreed within 0.13 meV per atom in nine of ten, but about one magnetic run in fifty ended in another state."}, "notes": ["A learned potential took the relaxation's first steps, and DFT finished it. No distortion of lower symmetry was looked for, except any that an order of spins or orbitals brings, so the crystal may be unstable against one.", "The hull is built from a list of measured and predicted phases of these elements, in the same method. Most of those were relaxed by a learned potential and then loosely by DFT, which in a few left the potential's cell as it was.", "In our tests the cohesive energies of 22 transition metals missed by 0.4 eV per atom on average, and a compound carries its elements' errors in proportion.", "The states at the Fermi level are averaged over about 0.1 eV.", "A label such as Fe1 counts that element's sites, in the structure's order.", "Our list of phases has no other structure of this formula, so none was compared.", "r²SCAN puts the magnetic metals Cr, Fe and Co too low in energy beside many of their compounds, so one that has been made can seem unstable, most of all where that element is among its competing phases. In our tests, the formation energies of CoSb, Co₂P, Zr₂Co, HfCo₂, FeGe, FeSi and Cr₃Si lay about 0.1 to 0.2 eV per atom above measured ones, but those of Pt's alloys with Cr or Fe (CrPt₃, FePt, FePt₃ and Fe₃Pt) lay about as far below.", "r²SCAN can give a metal moments that are too large, or that the real one lacks, and can choose the wrong order."], "values": {"formation_energy_eV_per_atom": 0.04, "energy_above_hull_meV_per_atom": 40, "cohesive_energy_eV_per_atom": 4.46, "band_gap_eV": 0.0, "states_at_fermi_level_per_eV_per_atom": 0.68, "unenhanced_sommerfeld_coefficient_mJ_per_K2_per_mol_of_atoms": 1.59, "density_g_per_cm3": 7.75, "volume_Å3_per_atom": 11.9, "magnetic_order": "ferrimagnetic", "kind_of_order_is_decided_in_this_method": true, "net_moment_μB_per_formula_unit": 36.41, "dimensions_of_bonding": 3, "is_polar": false, "nearest_neighbours_Å": {"Fe–Fe": 2.44, "Cr–Fe": 2.49, "Mn–Fe": 2.49}, "neighbours": {"Cr": "12 Fe (4 at 2.49, 4 at 2.54 and 4 at 2.88 Å) and 2 Mn at 2.88 Å", "Mn": "12 Fe (4 at 2.49, 4 at 2.54 and 4 at 2.85 Å) and 2 Cr at 2.88 Å", "Fe1, Fe2 and Fe4": "14 Fe (8 at 2.44 to 2.51 and 6 at 2.83 to 2.90 Å)", "Fe3": "10 Fe (4 at 2.48, 2 at 2.88 and 4 at 2.92 Å), 2 Cr at 2.49 Å and 2 Mn at 2.49 Å", "Fe5": "12 Fe (8 at 2.47 to 2.51 and 4 at 2.87 to 2.90 Å), 1 Mn at 2.85 Å and 1 Cr at 2.88 Å", "Fe6": "12 Fe (6 at 2.44 to 2.51 and 6 at 2.83 to 2.92 Å), 1 Mn at 2.54 Å and 1 Cr at 2.54 Å"}, "lowest_mixture_of_other_formulas": [{"formula": "Fe", "share_of_atoms": 0.875}, {"formula": "Cr", "share_of_atoms": 0.062}, {"formula": "Mn", "share_of_atoms": 0.062}], "energy_above_that_mixture_meV_per_atom": 40}, "structure": {"cell": {"a": 5.753, "b": 8.128, "c": 8.143}, "sites": [["Cr", "2a", 0, 0, 0], ["Mn", "2b", 0.5, 0, 0], ["Fe", "2c", 0.5, 0, 0.5], ["Fe", "2d", 0, 0, 0.5], ["Fe", "4e", 0.25, 0.25, 0], ["Fe", "4f", 0.25, 0.25, 0.5], ["Fe", "8n", 0, 0.2531, 0.2481], ["Fe", "8o", 0.2506, 0, 0.2574]], "relaxed_in": "r²SCAN", "before_relaxation": {"source": "a calculated one from the Alexandria database", "space_group": "Cmmm", "cell": {"a": 5.674, "b": 8.036, "c": 8.023}, "sites": [["Cr", "2a", 0, 0, 0], ["Mn", "2b", 0.5, 0, 0], ["Fe", "2c", 0.5, 0, 0.5], ["Fe", "2d", 0, 0, 0.5], ["Fe", "4e", 0.25, 0.25, 0], ["Fe", "4f", 0.25, 0.25, 0.5], ["Fe", "8n", 0, 0.2506, 0.2498], ["Fe", "8o", 0.251, 0, 0.2488]]}}, "notes_on_the_results": {"notes": ["The formation energy is relative to antiferromagnetic bcc Cr, antiferromagnetic δ-Mn (lower in r²SCAN than its usual form) and ferromagnetic bcc Fe.", "The relaxed crystal is itself among the listed phases, one from Alexandria."]}, "run_times": {"relaxation_and_ground_state": ["The learned potential PET-OMat, first guess at the structure, which DFT may not use (16 atoms): 8 s on 4 vCPUs (AMD EPYC).", "r²SCAN single point (16 atoms, 48 k-points, spin-polarised): 62 s on 4 vCPUs (AMD EPYC).", "r²SCAN single point, 4 runs (16 atoms, 256 k-points, spin-polarised, light settings): 47 s to 18 min each on 16 vCPUs, summing to 32 min.", "r²SCAN relaxation, 3 runs (16 atoms, spin-polarised): from 29 s (216 k-points, 6 steps) to 49 s (240 k-points, 12 steps) on 16 vCPUs (AMD EPYC), summing to 1.8 min.", "r²SCAN single point, 86 runs (16 atoms, spin-polarised): from 9 s to 2.8 min (both of those: 256 k-points, light settings) on 16 vCPUs, summing to 51 min.", "r²SCAN single point with band energies (16 atoms, 1,024 k-points, bands at 193 k-points, spin-polarised): 59 s on 16 vCPUs (AMD EPYC).", "Together these used 23 vCPU-hours."]}}